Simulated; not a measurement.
{"material": "NbSi₂ on AlSb(001)", "family": "semiconductors under one contact", "design": {"semiconductor": "AlSb", "face": "(001)", "contact": "NbSi2"}, "name": "NbSi₂ on AlSb(001)", "semiconductor": "AlSb", "semiconductor_face": "(001)", "contact": "NbSi2", "contact_structure": "CrSi₂ type", "contact_space_group": "P6_222", "spin": "none, so any magnetic order is left out", "terminating_element": null, "segregated_element": null, "method": "Periodic cells of alternating semiconductor and contact, each with two interfaces and its own orientation of the contact, which takes the strain. The learned potential PET-MAD chose each cell's endings and arrangement. Our DFT code then relaxed all but the semiconductor's middle in r²SCAN (PAW, 480 eV). A barrier joins r²SCAN's Fermi level to the bulk's HSE06 band edges through the electrostatic potential in that middle, with spin–orbit coupling in the valence edge. It and the interface energy are means of the cell's two interfaces. The interface energy is against the bulk semiconductor and the strained contact, whose strain energy is the learned potential's, at the chemical potentials given, which are in the middle of any range that is left free, and against the pure element for any added atoms. That with no reservoir has each cell at the potentials that favour it least, of those that the two crystals allow. A relaxation has settled once its forces are under 0.12 eV/Å and the next step promises under 0.03 eV, or once they are under 0.35 eV/Å and two steps have gained under 0.03 eV.", "check_against_measurements": {"summary": "The calculated electron barriers were compared with 84 published values, for cleanly laid metals and a few silicides on 16 semiconductors, and their difference between two semiconductors under one contact was 0.42 eV off (root mean square), or 0.38 eV without two partly finished cases. Diamond, SiC, GaN and ZnO were then set aside, as their barriers had been 0.6 to 1.2 eV off in separate checks of changing the contact, and on the other eleven it was 0.30 eV off, against 0.58 eV for predicting none, with barriers that were 0.16 eV too low on average, and nearly 0.4 eV on ZnS, ZnTe and CdTe. The difference between two contacts on one III–V crystal was worse than predicting none, and so was that between two nitrides or other such compounds on Si or Ge. On Ge, counting a later comparison, six of the seven contacts that were calculated under 0.35 eV measure 0.49 to 0.60. The ordered alloys, InAs, GaSb, AlSb, AlP, BP, BAs, BeTe, CdSe, the polar faces of CdS, compound contacts on any of these but Si and Ge, hole barriers, interface energies and the effect of changing the face are unchecked.", "properties": {"electron barrier": {"bar": "missed, with an error in a change of 0.42 eV, against a bar of 0.40 and 1.50 for predicting no change, once two partly finished cases are counted", "least_change_taken_as_resolved": "0.45 eV"}}, "failed": {"a barrier's change between two contacts on one III–V crystal": "an error in a change of 0.22 eV, against a bar of 0.40 and 0.17 for predicting no change", "a barrier's change between two nitrides or other such compounds on Si or Ge": "an error in a change of 0.36 eV, against a bar of 0.40 and 0.26 for predicting no change"}}, "notes": ["every interface is clean and at 0 K; the search lets the outer 3 to 4 Å of each crystal mix, which for a reactive metal can take up most or all of the contact, as that may be only 11 Å thick", "the search is short and can miss the lowest arrangement, and the barriers have no image lowering or band bending", "the k-mesh is shifted to leave out the zone's centre, so states at a band's very edge aren't sampled; a negative barrier means that the Fermi level lies in the band, and its size is rough", "VASP supplied the band edges' small steps from the k-mesh to the true extrema, and the spin–orbit shift"], "caution": "Some of these results are doubtful; see the notes after them.", "electron_barrier_eV": 0.92, "hole_barrier_eV": 0.65, "hse06_band_gap_eV": 1.57, "interface_energy_J_per_m2": 1.56, "interface_energy_with_no_reservoir_J_per_m2": 1.98, "values_are": "means over the cells", "cells_without_a_result": 0, "barrier_standard_error_eV": 0.23, "barrier_standard_error_is": "from these cells' scatter", "chemical_potentials_against_the_elements_eV": {"Al": -0.27, "Sb": -0.27, "Nb": -0.8, "Si": -0.4}, "cells": [{"contact_face": "(10-10)", "contact_strains_percent": [-3.3, -6.1], "area_angstrom2": 114.6, "formula": "Al50Nb44Sb54Si82", "electron_barrier_eV": 0.69, "hole_barrier_eV": 0.88, "interface_energy_J_per_m2": 1.53, "k_mesh": [4, 2, 1], "largest_force_eV_per_angstrom": 0.065, "relaxation_settled": true, "thickest_mixed_layer_angstrom": 0.0, "contact_atoms": 126, "contact_atoms_over_3.6_angstrom_from_the_semiconductors": 78, "structure_from_the_learned_potential": {"lattice_angstrom": [[4.37, 4.37, 0.0], [-13.11, 13.11, 0.0], [6.546, -2.197, 41.424]], "species": ["Nb", "Nb", "Nb", "Nb", "Si", "Si", "Si", "Si", "Si", "Si", "Si", "Si", "Si", "Si", "Si", "Si", "Nb", "Nb", "Nb", "Nb", "Nb", "Nb", "Nb", "Nb", "Si", "Si", "Si", "Si", "Si", "Sb", "Sb", "Al", "Al", "Sb", "Sb", "Sb", "Sb", "Al", "Al", "Al", "Al", "Al", "Sb", "Sb", "Sb", "Sb", "Sb", "Sb", "Al", "Al", "Al", "Al", "Al", "Al", "Sb", "Sb", "Sb", "Sb", "Sb", "Sb", "Al", "Al", "Al", "Al", "Al", "Al", "Sb", "Sb", "Sb", "Sb", "Sb", "Sb", "Al", "Al", "Al", "Al", "Al", "Al", "Sb", "Sb", "Sb", "Sb", "Sb", "Sb", "Al", "Al", "Al", "Al", "Al", "Al", "Sb", "Sb", "Sb", "Sb", "Sb", "Sb", "Al", "Al", "Al", "Al", "Al", "Al", "Sb", "Sb", "Sb", "Sb", "Sb", "Sb", "Al", "Al", "Al", "Al", "Al", "Al", "Sb", "Sb", "Sb", "Sb", "Sb", "Sb", "Al", "Al", "Al", "Al", "Al", "Sb", "Sb", "Al", "Al", "Sb", "Sb", "Sb", "Sb", "Si", "Si", "Si", "Si", "Si", "Nb", "Nb", "Nb", "Nb", "Nb", "Nb", "Nb", "Nb", "Si", "Si", "Si", "Si", "Si", "Si", "Si", "Si", "Si", "Si", "Si", "Si", "Nb", "Nb", "Nb", "Nb", "Si", "Si", "Si", "Si", "Si", "Si", "Si", "Si", "Si", "Si", "Si", "Si", "Nb", "Nb", "Nb", "Nb", "Nb", "Nb", "Nb", "Nb", "Si", "Si", "Si", "Si", "Si", "Si", "Si", "Si", "Si", "Si", "Si", "Si", "Nb", "Nb", "Nb", "Nb", "Si", "Si", "Si", "Si", "Si", "Si", "Si", "Si", "Si", "Si", "Si", "Si", "Nb", "Nb", "Nb", "Nb", "Nb", "Nb", "Nb", "Nb", "Si", "Si", "Si", "Si", "Si", "Si", "Si", "Si", "Si", "Si", "Si", "Si"], "cartesian_positions_angstrom": [[2.724, 5.996, -17.303], [-7.089, 15.852, -17.304], [-3.813, 12.573, -17.228], [-0.551, 9.274, -17.225], [-7.697, 13.567, -16.566], [-1.036, 3.912, -16.567], [-4.427, 10.276, -16.534], [-4.308, 7.205, -16.534], [2.095, 3.704, -16.543], [-1.16, 6.975, -16.517], [-10.827, 13.774, -16.543], [-7.571, 10.503, -16.514], [-8.737, 17.481, -16.112], [-5.462, 14.218, -15.924], [1.1, 7.633, -15.923], [-2.183, 10.925, -15.878], [0.415, 5.295, -15.143], [-9.148, 12.183, -15.141], [-5.835, 8.857, -15.096], [-2.898, 8.619, -15.094], [-9.384, 15.229, -15.132], [0.65, 2.248, -15.128], [-6.152, 11.917, -15.074], [-2.579, 5.563, -15.074], [-11.42, 11.527, -14.542], [2.684, 5.952, -14.536], [-0.534, 9.17, -14.409], [-8.203, 8.318, -14.4], [-8.742, 17.478, -13.692], [-1.108, 3.732, -13.256], [-7.626, 13.749, -13.257], [-10.775, 13.762, -13.225], [2.035, 3.714, -13.22], [-4.218, 10.463, -13.135], [-4.523, 7.018, -13.135], [-0.498, 6.984, -13.048], [-8.249, 10.5, -13.033], [-2.188, 10.928, -11.41], [-2.508, 6.677, -11.37], [1.745, 6.849, -11.411], [-6.233, 10.802, -11.367], [-10.488, 10.63, -11.4], [2.111, 4.373, -10.464], [-10.848, 13.112, -10.466], [-2.199, 8.802, -9.862], [-6.54, 8.68, -9.858], [-2.351, 4.54, -9.815], [-6.394, 12.938, -9.81], [4.372, 4.373, -8.837], [0.047, 4.331, -8.631], [-8.793, 13.152, -8.626], [-4.37, 8.742, -8.369], [-0.076, 8.732, -8.27], [-8.668, 8.751, -8.269], [-8.752, 11.033, -6.948], [-8.748, 15.359, -7.091], [-4.377, 6.577, -6.86], [-4.361, 10.905, -6.86], [0.009, 2.126, -7.09], [0.012, 6.45, -6.95], [-2.185, 10.925, -5.408], [-6.555, 10.925, -5.408], [2.185, 6.555, -5.408], [-2.185, 6.555, -5.408], [-6.555, 15.295, -5.408], [2.185, 2.185, -5.408], [-6.555, 8.74, -3.863], [-6.555, 13.11, -3.863], [-2.185, 4.37, -3.863], [-2.185, 8.74, -3.863], [-10.925, 13.11, -3.863], [2.185, 4.37, -3.863], [0.0, 8.74, -2.318], [-4.37, 8.74, -2.318], [-8.74, 17.48, -2.318], [0.0, 4.37, -2.318], [-4.37, 13.11, -2.318], [-8.74, 13.11, -2.318], [-4.37, 6.555, -0.772], [-4.37, 10.925, -0.772], [0.0, 2.185, -0.772], [0.0, 6.555, -0.772], [-8.74, 10.925, -0.772], [-8.74, 15.295, -0.772], [2.185, 6.555, 0.772], [-2.185, 6.555, 0.772], [-6.555, 15.295, 0.772], [2.185, 2.185, 0.772], [-2.185, 10.925, 0.772], [-6.555, 10.925, 0.772], [-2.185, 4.37, 2.318], [-2.185, 8.74, 2.318], [-10.925, 13.11, 2.318], [2.185, 4.37, 2.318], [-6.555, 8.74, 2.318], [-6.555, 13.11, 2.318], [-8.74, 17.48, 3.863], [0.0, 4.37, 3.863], [-4.37, 13.11, 3.863], [-8.74, 13.11, 3.863], [0.0, 8.74, 3.863], [-4.37, 8.74, 3.863], [0.0, 2.185, 5.408], [0.0, 6.555, 5.408], [-8.74, 10.925, 5.408], [-8.74, 15.295, 5.408], [-4.37, 6.555, 5.408], [-4.37, 10.925, 5.408], [-6.559, 15.23, 7.016], [2.174, 2.267, 6.822], [-2.183, 10.994, 7.014], [-6.558, 10.927, 7.162], [2.184, 6.555, 6.862], [-2.176, 6.473, 6.824], [-2.011, 8.625, 8.27], [-11.084, 13.228, 8.276], [2.132, 4.4, 8.377], [-2.128, 4.336, 8.379], [-6.575, 8.689, 8.857], [-6.538, 13.165, 8.857], [-4.103, 8.345, 9.812], [-9.004, 13.516, 9.837], [-0.095, 0.304, 9.855], [0.099, 8.435, 9.861], [0.001, 4.365, 9.914], [-3.964, 6.128, 11.461], [-9.162, 15.744, 11.485], [-5.907, 13.249, 11.656], [-7.211, 8.584, 11.662], [0.441, 6.412, 11.612], [-0.456, 2.319, 11.613], [-10.285, 12.02, 11.706], [-2.832, 9.807, 11.709], [-6.562, 10.916, 12.146], [-1.796, 6.007, 12.86], [1.771, 2.712, 12.869], [-4.979, 9.23, 12.996], [-8.143, 12.602, 12.998], [-12.12, 13.499, 13.532], [-1.006, 8.327, 13.536], [-8.812, 10.264, 13.585], [-4.31, 11.566, 13.587], [2.296, 5.08, 13.566], [-2.309, 3.64, 13.569], [-5.639, 6.961, 13.6], [-7.485, 14.871, 13.602], [-0.008, 4.361, 14.337], [-9.821, 14.188, 14.385], [-3.303, 7.644, 14.386], [-6.562, 10.916, 14.57], [-3.959, 5.378, 14.97], [-9.165, 16.45, 14.974], [-7.228, 8.638, 15.006], [-5.895, 13.192, 15.008], [-0.655, 2.116, 15.005], [0.64, 6.603, 15.004], [-2.648, 9.875, 15.028], [-10.473, 11.953, 15.029], [-1.659, 5.989, 15.69], [1.645, 2.728, 15.69], [-4.936, 9.267, 15.763], [-8.188, 12.562, 15.764], [-7.588, 14.893, 16.358], [2.243, 5.048, 16.332], [-1.041, 8.311, 16.335], [-4.326, 11.599, 16.367], [-8.794, 10.23, 16.368], [-12.08, 13.518, 16.335], [-2.255, 3.669, 16.332], [-5.533, 6.937, 16.359], [-9.84, 14.208, 17.009], [-0.005, 4.361, 16.978], [-3.279, 7.624, 17.009], [-6.559, 10.916, 17.109], [-10.487, 11.917, 17.827], [-0.654, 2.075, 17.811], [-3.931, 5.337, 17.813], [-7.21, 8.615, 17.829], [-9.192, 16.491, 17.814], [0.642, 6.642, 17.812], [-2.636, 9.911, 17.828], [-5.912, 13.213, 17.83], [-8.204, 12.564, 18.614], [1.63, 2.727, 18.601], [-1.643, 5.989, 18.601], [-4.919, 9.262, 18.614], [-12.157, 13.59, 19.272], [-2.316, 3.743, 19.268], [-5.589, 7.014, 19.272], [-8.878, 10.312, 19.281], [-7.534, 14.811, 19.272], [2.303, 4.972, 19.268], [-0.966, 8.236, 19.273], [-4.245, 11.514, 19.282], [-9.847, 14.197, 19.941], [-0.007, 4.357, 19.942], [-3.278, 7.628, 19.941], [-6.562, 10.913, 19.942], [-9.237, 16.508, 20.613], [0.61, 6.666, 20.619], [-2.661, 9.94, 20.612], [-5.959, 13.23, 20.603], [-10.46, 11.887, 20.613], [-0.621, 2.05, 20.62], [-3.885, 5.318, 20.613], [-7.162, 8.598, 20.604], [1.627, 2.723, 21.286], [-1.636, 5.995, 21.287], [-4.908, 9.272, 21.272], [-8.212, 12.557, 21.272], [-12.139, 13.543, 22.07], [-2.289, 3.708, 22.074], [-5.558, 6.986, 22.056], [-8.861, 10.263, 22.054], [2.277, 5.007, 22.076], [-0.984, 8.282, 22.071], [-4.262, 11.562, 22.054], [-7.566, 14.839, 22.056], [-9.855, 14.194, 22.88], [-0.006, 4.357, 22.914], [-3.268, 7.63, 22.879], [-6.561, 10.912, 22.775], [-0.696, 2.109, 23.558], [-3.959, 5.391, 23.55], [-7.247, 8.678, 23.518], [-10.54, 11.94, 23.525], [-9.166, 16.433, 23.551], [0.683, 6.605, 23.558], [-2.582, 9.883, 23.527], [-5.876, 13.146, 23.518]]}, "structure_relaxed_in_r2scan": {"lattice_angstrom": [[4.37, 4.37, 0.0], [-13.11, 13.11, 0.0], [6.549, -2.198, 41.407]], "species": ["Nb", "Nb", "Nb", "Nb", "Si", "Si", "Si", "Si", "Si", "Si", "Si", "Si", "Si", "Si", "Si", "Si", "Nb", "Nb", "Nb", "Nb", "Nb", "Nb", "Nb", "Nb", "Si", "Si", "Si", "Si", "Si", "Sb", "Sb", "Al", "Al", "Sb", "Sb", "Sb", "Sb", "Al", "Al", "Al", "Al", "Al", "Sb", "Sb", "Sb", "Sb", "Sb", "Sb", "Al", "Al", "Al", "Al", "Al", "Al", "Sb", "Sb", "Sb", "Sb", "Sb", "Sb", "Al", "Al", "Al", "Al", "Al", "Al", "Sb", "Sb", "Sb", "Sb", "Sb", "Sb", "Al", "Al", "Al", "Al", "Al", "Al", "Sb", "Sb", "Sb", "Sb", "Sb", "Sb", "Al", "Al", "Al", "Al", "Al", "Al", "Sb", "Sb", "Sb", "Sb", "Sb", "Sb", "Al", "Al", "Al", "Al", "Al", "Al", "Sb", "Sb", "Sb", "Sb", "Sb", "Sb", "Al", "Al", "Al", "Al", "Al", "Al", "Sb", "Sb", "Sb", "Sb", "Sb", "Sb", "Al", "Al", "Al", "Al", "Al", "Sb", "Sb", "Al", "Al", "Sb", "Sb", "Sb", "Sb", "Si", "Si", "Si", "Si", "Si", "Nb", "Nb", "Nb", "Nb", "Nb", "Nb", "Nb", "Nb", "Si", "Si", "Si", "Si", "Si", "Si", "Si", "Si", "Si", "Si", "Si", "Si", "Nb", "Nb", "Nb", "Nb", "Si", "Si", "Si", "Si", "Si", "Si", "Si", "Si", "Si", "Si", "Si", "Si", "Nb", "Nb", "Nb", "Nb", "Nb", "Nb", "Nb", "Nb", "Si", "Si", "Si", "Si", "Si", "Si", "Si", "Si", "Si", "Si", "Si", "Si", "Nb", "Nb", "Nb", "Nb", "Si", "Si", "Si", "Si", "Si", "Si", "Si", "Si", "Si", "Si", "Si", "Si", "Nb", "Nb", "Nb", "Nb", "Nb", "Nb", "Nb", "Nb", "Si", "Si", "Si", "Si", "Si", "Si", "Si", "Si", "Si", "Si", "Si", "Si"], "cartesian_positions_angstrom": [[2.735, 6.0, -17.282], [-7.099, 15.85, -17.282], [-3.819, 12.578, -17.193], [-0.544, 9.272, -17.196], [-7.686, 13.534, -16.605], [-1.048, 3.946, -16.605], [-4.402, 10.239, -16.559], [-4.331, 7.24, -16.56], [2.111, 3.686, -16.569], [-1.133, 6.941, -16.535], [-10.844, 13.794, -16.569], [-7.601, 10.539, -16.534], [-8.737, 17.48, -16.118], [-5.484, 14.233, -15.928], [1.12, 7.617, -15.928], [-2.182, 10.924, -15.892], [0.414, 5.271, -15.14], [-9.148, 12.209, -15.14], [-5.835, 8.882, -15.075], [-2.898, 8.597, -15.073], [-9.414, 15.232, -15.125], [0.68, 2.248, -15.125], [-6.176, 11.903, -15.052], [-2.557, 5.576, -15.051], [-11.423, 11.546, -14.559], [2.689, 5.935, -14.559], [-0.532, 9.17, -14.465], [-8.201, 8.312, -14.46], [-8.737, 17.48, -13.648], [-1.099, 3.722, -13.261], [-7.634, 13.758, -13.262], [-10.806, 13.78, -13.198], [2.072, 3.7, -13.198], [-4.218, 10.474, -13.139], [-4.521, 7.005, -13.139], [-0.405, 6.993, -13.036], [-8.334, 10.489, -13.034], [-2.185, 10.925, -11.445], [-2.47, 6.663, -11.426], [1.81, 6.853, -11.398], [-6.269, 10.817, -11.425], [-10.549, 10.629, -11.396], [2.113, 4.381, -10.424], [-10.855, 13.1, -10.423], [-2.207, 8.792, -9.887], [-6.532, 8.687, -9.887], [-2.318, 4.552, -9.81], [-6.422, 12.928, -9.809], [4.369, 4.371, -8.816], [0.062, 4.352, -8.601], [-8.803, 13.129, -8.601], [-4.37, 8.74, -8.382], [-0.072, 8.747, -8.302], [-8.668, 8.734, -8.302], [-8.75, 11.0, -6.938], [-8.748, 15.351, -7.069], [-4.382, 6.578, -6.86], [-4.358, 10.902, -6.861], [0.008, 2.13, -7.069], [0.01, 6.48, -6.938], [-2.185, 10.925, -5.408], [-6.555, 10.925, -5.408], [2.185, 6.555, -5.408], [-2.185, 6.555, -5.408], [-6.555, 15.295, -5.408], [2.185, 2.185, -5.408], [-6.555, 8.74, -3.863], [-6.555, 13.11, -3.863], [-2.185, 4.37, -3.863], [-2.185, 8.74, -3.863], [-10.925, 13.11, -3.863], [2.185, 4.37, -3.863], [0.0, 8.74, -2.318], [-4.37, 8.74, -2.318], [-8.74, 17.48, -2.318], [0.0, 4.37, -2.318], [-4.37, 13.11, -2.318], [-8.74, 13.11, -2.318], [-4.37, 6.555, -0.772], [-4.37, 10.925, -0.772], [0.0, 2.185, -0.772], [0.0, 6.555, -0.772], [-8.74, 10.925, -0.772], [-8.74, 15.295, -0.772], [2.185, 6.555, 0.772], [-2.185, 6.555, 0.772], [-6.555, 15.295, 0.772], [2.185, 2.185, 0.772], [-2.185, 10.925, 0.772], [-6.555, 10.925, 0.772], [-2.185, 4.37, 2.318], [-2.185, 8.74, 2.318], [-10.925, 13.11, 2.318], [2.185, 4.37, 2.318], [-6.555, 8.74, 2.318], [-6.555, 13.11, 2.318], [-8.74, 17.48, 3.863], [0.0, 4.37, 3.863], [-4.37, 13.11, 3.863], [-8.74, 13.11, 3.863], [0.0, 8.74, 3.863], [-4.37, 8.74, 3.863], [0.0, 2.185, 5.408], [0.0, 6.555, 5.408], [-8.74, 10.925, 5.408], [-8.74, 15.295, 5.408], [-4.37, 6.555, 5.408], [-4.37, 10.925, 5.408], [-6.564, 15.225, 7.011], [2.173, 2.261, 6.846], [-2.176, 10.995, 7.01], [-6.557, 10.925, 7.16], [2.185, 6.553, 6.879], [-2.174, 6.476, 6.845], [-2.016, 8.64, 8.28], [-11.094, 13.209, 8.284], [2.134, 4.402, 8.401], [-2.135, 4.333, 8.401], [-6.566, 8.686, 8.827], [-6.55, 13.163, 8.83], [-4.106, 8.395, 9.838], [-9.009, 13.451, 9.852], [-0.086, 0.264, 9.91], [0.084, 8.465, 9.907], [-0.001, 4.366, 9.95], [-3.948, 6.181, 11.48], [-9.176, 15.669, 11.499], [-5.887, 13.214, 11.647], [-7.228, 8.615, 11.647], [0.442, 6.414, 11.617], [-0.449, 2.316, 11.616], [-10.277, 12.009, 11.723], [-2.84, 9.816, 11.726], [-6.558, 10.914, 12.105], [-1.779, 6.007, 12.912], [1.761, 2.709, 12.926], [-4.997, 9.234, 13.023], [-8.121, 12.594, 13.022], [-12.133, 13.472, 13.516], [-0.984, 8.351, 13.518], [-8.807, 10.236, 13.59], [-4.309, 11.591, 13.59], [2.326, 5.075, 13.543], [-2.327, 3.639, 13.548], [-5.66, 6.96, 13.606], [-7.457, 14.867, 13.608], [-0.002, 4.358, 14.361], [-9.804, 14.164, 14.396], [-3.313, 7.662, 14.396], [-6.558, 10.913, 14.581], [-3.988, 5.408, 14.993], [-9.127, 16.418, 14.998], [-7.242, 8.652, 15.034], [-5.873, 13.174, 15.035], [-0.687, 2.137, 15.029], [0.682, 6.577, 15.028], [-2.613, 9.864, 15.07], [-10.503, 11.962, 15.07], [-1.659, 5.996, 15.657], [1.653, 2.719, 15.66], [-4.928, 9.276, 15.749], [-8.188, 12.55, 15.749], [-7.596, 14.886, 16.342], [2.243, 5.038, 16.299], [-1.036, 8.315, 16.299], [-4.332, 11.61, 16.344], [-8.784, 10.216, 16.345], [-12.08, 13.512, 16.301], [-2.248, 3.677, 16.3], [-5.52, 6.939, 16.341], [-9.846, 14.202, 17.024], [-0.003, 4.358, 16.991], [-3.27, 7.623, 17.023], [-6.558, 10.913, 17.129], [-10.492, 11.917, 17.82], [-0.659, 2.077, 17.799], [-3.927, 5.337, 17.799], [-7.207, 8.614, 17.825], [-9.188, 16.488, 17.8], [0.653, 6.638, 17.799], [-2.624, 9.908, 17.819], [-5.908, 13.212, 17.826], [-8.2, 12.56, 18.603], [1.633, 2.725, 18.591], [-1.639, 5.99, 18.591], [-4.916, 9.265, 18.603], [-12.165, 13.598, 19.282], [-2.322, 3.752, 19.276], [-5.595, 7.026, 19.282], [-8.886, 10.322, 19.294], [-7.521, 14.8, 19.282], [2.316, 4.963, 19.275], [-0.951, 8.227, 19.282], [-4.23, 11.504, 19.294], [-9.843, 14.198, 19.937], [-0.003, 4.358, 19.938], [-3.273, 7.627, 19.937], [-6.558, 10.913, 19.936], [-9.244, 16.52, 20.591], [0.602, 6.677, 20.598], [-2.671, 9.95, 20.592], [-5.967, 13.241, 20.58], [-10.445, 11.875, 20.592], [-0.607, 2.038, 20.598], [-3.872, 5.305, 20.591], [-7.148, 8.584, 20.58], [1.63, 2.722, 21.285], [-1.635, 5.994, 21.284], [-4.91, 9.271, 21.271], [-8.206, 12.554, 21.271], [-12.133, 13.542, 22.073], [-2.283, 3.7, 22.074], [-5.552, 6.978, 22.054], [-8.857, 10.263, 22.048], [2.277, 5.015, 22.074], [-0.982, 8.283, 22.073], [-4.259, 11.562, 22.048], [-7.564, 14.847, 22.054], [-9.848, 14.201, 22.85], [-0.003, 4.357, 22.879], [-3.267, 7.624, 22.85], [-6.558, 10.912, 22.744], [-0.684, 2.112, 23.576], [-3.958, 5.39, 23.573], [-7.255, 8.687, 23.529], [-10.532, 11.95, 23.532], [-9.158, 16.435, 23.572], [0.679, 6.602, 23.576], [-2.584, 9.875, 23.532], [-5.861, 13.138, 23.529]]}}, {"contact_face": "(10-10)", "contact_strains_percent": [-3.3, -6.1], "area_angstrom2": 114.6, "formula": "Al49Nb44Sb57Si72", "electron_barrier_eV": 1.15, "hole_barrier_eV": 0.42, "interface_energy_J_per_m2": 1.59, "k_mesh": [4, 2, 1], "largest_force_eV_per_angstrom": 0.084, "relaxation_settled": true, "thickest_mixed_layer_angstrom": 0.0, "contact_atoms": 116, "contact_atoms_over_3.6_angstrom_from_the_semiconductors": 77, "structure_from_the_learned_potential": {"lattice_angstrom": [[-4.37, 4.37, 0.0], [-13.11, -13.11, 0.0], [8.601, 4.453, 41.072]], "species": ["Si", "Si", "Si", "Si", "Si", "Si", "Si", "Si", "Nb", "Nb", "Nb", "Nb", "Si", "Si", "Si", "Si", "Si", "Si", "Si", "Si", "Si", "Si", "Si", "Si", "Nb", "Nb", "Nb", "Nb", "Nb", "Nb", "Nb", "Nb", "Sb", "Sb", "Sb", "Sb", "Sb", "Sb", "Sb", "Sb", "Al", "Al", "Al", "Al", "Al", "Al", "Sb", "Sb", "Sb", "Sb", "Sb", "Sb", "Al", "Al", "Al", "Al", "Al", "Al", "Sb", "Sb", "Sb", "Sb", "Sb", "Sb", "Al", "Al", "Al", "Al", "Al", "Al", "Sb", "Sb", "Sb", "Sb", "Sb", "Sb", "Al", "Al", "Al", "Al", "Al", "Al", "Sb", "Sb", "Sb", "Sb", "Sb", "Sb", "Al", "Al", "Al", "Al", "Al", "Al", "Sb", "Sb", "Sb", "Sb", "Sb", "Sb", "Al", "Al", "Al", "Al", "Al", "Al", "Sb", "Sb", "Sb", "Sb", "Sb", "Sb", "Al", "Al", "Al", "Al", "Al", "Al", "Sb", "Sb", "Sb", "Sb", "Sb", "Sb", "Al", "Al", "Al", "Al", "Al", "Al", "Sb", "Sb", "Al", "Sb", "Sb", "Sb", "Sb", "Sb", "Nb", "Nb", "Nb", "Nb", "Nb", "Nb", "Nb", "Nb", "Si", "Si", "Si", "Si", "Si", "Si", "Si", "Si", "Si", "Si", "Si", "Si", "Nb", "Nb", "Nb", "Nb", "Si", "Si", "Si", "Si", "Si", "Si", "Si", "Si", "Si", "Si", "Si", "Si", "Nb", "Nb", "Nb", "Nb", "Nb", "Nb", "Nb", "Nb", "Si", "Si", "Si", "Si", "Si", "Si", "Si", "Si", "Si", "Si", "Si", "Si", "Nb", "Nb", "Nb", "Nb", "Si", "Si", "Si", "Si", "Si", "Si", "Si", "Si", "Si", "Si", "Si", "Si", "Nb", "Nb", "Nb", "Nb", "Nb", "Nb", "Nb", "Nb", "Si", "Si", "Si", "Si"], "cartesian_positions_angstrom": [[-9.175, -5.736, -17.856], [-12.59, -12.016, -17.854], [-9.296, -8.728, -17.866], [-12.45, -9.033, -17.86], [-2.758, -2.171, -17.784], [-6.026, -5.432, -17.797], [-5.899, -2.466, -17.779], [-2.628, 0.796, -17.793], [-13.059, -6.696, -17.317], [-9.8, -3.405, -17.27], [-3.225, 3.136, -17.255], [-6.52, -0.134, -17.188], [-10.979, -10.476, -16.536], [-10.756, -7.301, -16.501], [-7.725, -7.142, -16.458], [-14.038, -10.59, -16.456], [-1.166, -0.609, -16.416], [-7.498, -4.037, -16.413], [-4.227, -0.785, -16.332], [-4.441, -3.856, -16.318], [-11.457, -5.044, -15.988], [-4.835, 1.5, -15.906], [-8.213, -1.771, -15.907], [-14.664, -8.334, -15.892], [-9.163, -5.638, -15.14], [-12.619, -12.106, -15.132], [-12.343, -8.975, -15.13], [-9.352, -8.806, -15.091], [-2.56, 0.927, -15.0], [-6.119, -5.573, -14.983], [-5.93, -2.395, -14.963], [-2.743, -2.234, -14.962], [-11.782, -6.523, -13.691], [-14.928, -6.48, -13.54], [-8.572, -3.178, -13.49], [-4.466, 2.955, -13.478], [-4.309, -0.599, -13.233], [-4.384, -4.005, -13.215], [-13.635, -10.443, -13.018], [-8.273, -7.168, -12.963], [-6.359, -2.288, -11.946], [-2.343, -2.17, -11.912], [-10.435, -2.23, -11.619], [-2.666, 2.23, -11.515], [-10.41, -6.501, -11.422], [-11.632, -10.89, -11.175], [-6.543, -0.035, -10.272], [-2.242, -0.039, -10.128], [-6.471, -4.37, -10.14], [-10.753, -4.334, -9.959], [-10.944, -8.664, -9.934], [-15.44, -8.757, -9.902], [-8.662, 0.009, -8.592], [-4.432, -0.04, -8.588], [-13.047, -4.377, -8.505], [-8.586, -4.374, -8.453], [-13.163, -8.683, -8.446], [-0.144, -0.013, -8.424], [-13.114, -6.519, -6.928], [-8.715, -6.569, -6.952], [-8.709, -2.151, -6.976], [-4.368, -2.198, -6.991], [-4.399, 2.126, -6.97], [-13.131, -10.904, -6.949], [-10.925, -10.925, -5.408], [-10.925, -6.555, -5.408], [-6.555, -6.555, -5.408], [-6.555, -2.185, -5.408], [-2.185, -2.185, -5.408], [-15.295, -10.925, -5.408], [-10.925, -8.74, -3.863], [-10.925, -4.37, -3.863], [-6.555, -4.37, -3.863], [-6.555, 0.0, -3.863], [-2.185, 0.0, -3.863], [-15.295, -8.74, -3.863], [-13.11, -8.74, -2.318], [-8.74, -8.74, -2.318], [-8.74, -4.37, -2.318], [-4.37, -4.37, -2.318], [-4.37, 0.0, -2.318], [-13.11, -13.11, -2.318], [-13.11, -6.555, -0.772], [-8.74, -6.555, -0.772], [-8.74, -2.185, -0.772], [-4.37, -2.185, -0.772], [-4.37, 2.185, -0.772], [-13.11, -10.925, -0.772], [-15.295, -6.555, 0.772], [-10.925, -6.555, 0.772], [-6.555, -6.555, 0.772], [-6.555, -2.185, 0.772], [-2.185, -2.185, 0.772], [-15.295, -10.925, 0.772], [-10.925, -8.74, 2.318], [-10.925, -4.37, 2.318], [-6.555, -4.37, 2.318], [-6.555, 0.0, 2.318], [-2.185, 0.0, 2.318], [-15.295, -8.74, 2.318], [-13.11, -8.74, 3.863], [-13.11, -4.37, 3.863], [-8.74, -4.37, 3.863], [-4.37, -4.37, 3.863], [-4.37, 0.0, 3.863], [-13.11, -13.11, 3.863], [-13.11, -6.555, 5.408], [-8.74, -6.555, 5.408], [-8.74, -2.185, 5.408], [-4.37, -2.185, 5.408], [-4.37, 2.185, 5.408], [-13.11, -10.925, 5.408], [-10.922, -10.882, 6.952], [-10.94, -6.634, 6.942], [-6.528, -6.585, 6.959], [-6.566, -2.238, 7.021], [-2.193, -2.193, 6.976], [-15.306, -10.832, 6.885], [-2.102, 0.11, 8.365], [-11.037, -4.446, 8.438], [-15.249, -8.691, 8.475], [-6.334, -4.452, 8.549], [-6.584, -0.007, 8.564], [-10.942, -8.762, 8.59], [-8.707, -4.88, 9.638], [-4.248, 0.185, 9.865], [-13.074, -12.724, 9.962], [-13.159, -8.603, 10.237], [-13.114, -4.588, 10.232], [-7.673, 0.015, 11.075], [-8.498, -2.758, 11.191], [-4.88, 2.486, 11.202], [-6.062, -4.027, 11.474], [-14.896, -6.66, 11.492], [-11.508, -6.558, 11.493], [-4.346, -1.833, 11.638], [-8.038, -6.664, 11.709], [-14.044, -10.816, 11.75], [-13.26, -8.201, 13.211], [-16.446, -8.406, 13.229], [-13.146, -5.024, 13.218], [-6.739, -1.568, 13.236], [-9.969, -4.847, 13.237], [-6.541, 1.479, 13.256], [-9.954, -1.794, 13.288], [-3.339, 1.712, 13.346], [-6.14, -3.86, 14.097], [-2.769, -0.612, 14.091], [-12.636, -10.488, 14.145], [-9.398, -7.114, 14.153], [-5.022, 0.03, 14.554], [-8.25, -0.136, 14.561], [-14.733, -6.727, 14.582], [-11.673, -6.495, 14.582], [-11.508, -3.438, 14.636], [-8.382, -3.193, 14.641], [-14.89, -9.761, 14.67], [-4.909, 3.088, 14.682], [-11.021, -8.796, 15.426], [-4.461, -2.24, 15.457], [-7.764, -5.496, 15.471], [-1.164, 1.027, 15.486], [-6.484, 1.491, 15.998], [-6.802, -1.6, 15.997], [-10.101, -4.905, 16.008], [-13.064, -5.034, 16.021], [-16.314, -8.31, 16.031], [-13.342, -8.182, 16.029], [-9.801, -1.747, 16.035], [-3.497, 1.634, 16.058], [-12.643, -10.432, 16.722], [-2.819, -0.625, 16.701], [-6.11, -3.861, 16.712], [-9.396, -7.155, 16.716], [-14.724, -6.712, 17.521], [-4.894, 3.115, 17.523], [-8.185, -0.156, 17.507], [-11.471, -3.436, 17.514], [-14.937, -9.782, 17.523], [-5.113, 0.046, 17.519], [-8.407, -3.225, 17.508], [-11.685, -6.501, 17.52], [-11.018, -8.791, 18.293], [-1.178, 1.037, 18.297], [-4.461, -2.239, 18.282], [-7.751, -5.514, 18.292], [-13.262, -8.117, 18.98], [-3.42, 1.715, 18.968], [-6.712, -1.568, 18.944], [-10.0, -4.844, 18.962], [-16.409, -8.368, 18.97], [-6.584, 1.459, 18.954], [-9.876, -1.823, 18.964], [-13.145, -5.093, 18.982], [-12.654, -10.429, 19.644], [-2.819, -0.601, 19.63], [-6.112, -3.88, 19.622], [-9.39, -7.154, 19.642], [-14.718, -6.668, 20.318], [-4.876, 3.166, 20.294], [-8.166, -0.123, 20.278], [-11.45, -3.4, 20.31], [-14.961, -9.815, 20.314], [-5.135, 0.003, 20.279], [-8.421, -3.276, 20.292], [-11.694, -6.546, 20.319], [-1.178, 1.043, 20.976], [-4.464, -2.248, 20.958], [-7.75, -5.521, 20.981], [-11.022, -8.792, 21.007], [-16.373, -8.347, 21.766], [-6.54, 1.474, 21.72], [-9.831, -1.81, 21.737], [-13.104, -5.086, 21.777], [-3.469, 1.702, 21.739], [-6.756, -1.596, 21.716], [-10.04, -4.869, 21.765], [-13.312, -8.128, 21.778], [-12.654, -10.42, 22.586], [-2.82, -0.6, 22.504], [-6.102, -3.884, 22.55], [-9.388, -7.161, 22.593]]}, "structure_relaxed_in_r2scan": {"lattice_angstrom": [[-4.37, 4.37, 0.0], [-13.11, -13.11, 0.0], [8.588, 4.444, 41.206]], "species": ["Si", "Si", "Si", "Si", "Si", "Si", "Si", "Si", "Nb", "Nb", "Nb", "Nb", "Si", "Si", "Si", "Si", "Si", "Si", "Si", "Si", "Si", "Si", "Si", "Si", "Nb", "Nb", "Nb", "Nb", "Nb", "Nb", "Nb", "Nb", "Sb", "Sb", "Sb", "Sb", "Sb", "Sb", "Sb", "Sb", "Al", "Al", "Al", "Al", "Al", "Al", "Sb", "Sb", "Sb", "Sb", "Sb", "Sb", "Al", "Al", "Al", "Al", "Al", "Al", "Sb", "Sb", "Sb", "Sb", "Sb", "Sb", "Al", "Al", "Al", "Al", "Al", "Al", "Sb", "Sb", "Sb", "Sb", "Sb", "Sb", "Al", "Al", "Al", "Al", "Al", "Al", "Sb", "Sb", "Sb", "Sb", "Sb", "Sb", "Al", "Al", "Al", "Al", "Al", "Al", "Sb", "Sb", "Sb", "Sb", "Sb", "Sb", "Al", "Al", "Al", "Al", "Al", "Al", "Sb", "Sb", "Sb", "Sb", "Sb", "Sb", "Al", "Al", "Al", "Al", "Al", "Al", "Sb", "Sb", "Sb", "Sb", "Sb", "Sb", "Al", "Al", "Al", "Al", "Al", "Al", "Sb", "Sb", "Al", "Sb", "Sb", "Sb", "Sb", "Sb", "Nb", "Nb", "Nb", "Nb", "Nb", "Nb", "Nb", "Nb", "Si", "Si", "Si", "Si", "Si", "Si", "Si", "Si", "Si", "Si", "Si", "Si", "Nb", "Nb", "Nb", "Nb", "Si", "Si", "Si", "Si", "Si", "Si", "Si", "Si", "Si", "Si", "Si", "Si", "Nb", "Nb", "Nb", "Nb", "Nb", "Nb", "Nb", "Nb", "Si", "Si", "Si", "Si", "Si", "Si", "Si", "Si", "Si", "Si", "Si", "Si", "Nb", "Nb", "Nb", "Nb", "Si", "Si", "Si", "Si", "Si", "Si", "Si", "Si", "Si", "Si", "Si", "Si", "Nb", "Nb", "Nb", "Nb", "Nb", "Nb", "Nb", "Nb", "Si", "Si", "Si", "Si"], "cartesian_positions_angstrom": [[-9.16, -5.72, -17.933], [-12.541, -12.017, -17.924], [-9.264, -8.701, -17.933], [-12.412, -9.032, -17.927], [-2.713, -2.143, -17.866], [-5.992, -5.392, -17.894], [-5.883, -2.459, -17.877], [-2.595, 0.786, -17.879], [-13.014, -6.681, -17.38], [-9.781, -3.368, -17.374], [-3.17, 3.128, -17.327], [-6.487, -0.118, -17.258], [-10.958, -10.504, -16.616], [-10.695, -7.259, -16.563], [-7.716, -7.136, -16.554], [-13.96, -10.576, -16.532], [-1.126, -0.621, -16.508], [-7.475, -3.989, -16.531], [-4.177, -0.75, -16.467], [-4.433, -3.855, -16.473], [-11.408, -5.012, -16.099], [-4.807, 1.509, -16.015], [-8.178, -1.749, -16.045], [-14.603, -8.335, -15.994], [-9.096, -5.58, -15.201], [-12.592, -12.136, -15.18], [-12.248, -8.991, -15.182], [-9.325, -8.776, -15.168], [-2.497, 0.908, -15.083], [-6.107, -5.517, -15.111], [-5.874, -2.4, -15.098], [-2.759, -2.214, -15.084], [-11.924, -6.553, -13.72], [-14.886, -6.465, -13.556], [-8.587, -2.952, -13.445], [-4.506, 2.818, -13.455], [-4.353, -0.67, -13.202], [-4.334, -3.879, -13.174], [-13.64, -10.498, -13.072], [-8.34, -7.086, -12.982], [-6.366, -2.297, -11.848], [-2.346, -2.167, -11.827], [-10.53, -2.303, -11.538], [-2.63, 2.237, -11.504], [-10.544, -6.55, -11.458], [-11.606, -10.876, -11.217], [-6.546, -0.042, -10.204], [-2.244, -0.033, -10.093], [-6.487, -4.398, -10.106], [-10.788, -4.404, -9.926], [-10.973, -8.678, -9.901], [-15.454, -8.743, -9.907], [-8.678, -0.005, -8.554], [-4.426, -0.036, -8.544], [-13.075, -4.388, -8.475], [-8.61, -4.4, -8.435], [-13.19, -8.691, -8.428], [-0.138, -0.004, -8.408], [-13.12, -6.531, -6.911], [-8.719, -6.582, -6.929], [-8.717, -2.172, -6.962], [-4.369, -2.204, -6.97], [-4.396, 2.138, -6.951], [-13.133, -10.904, -6.931], [-10.925, -10.925, -5.408], [-10.925, -6.555, -5.408], [-6.555, -6.555, -5.408], [-6.555, -2.185, -5.408], [-2.185, -2.185, -5.408], [-15.295, -10.925, -5.408], [-10.925, -8.74, -3.863], [-10.925, -4.37, -3.863], [-6.555, -4.37, -3.863], [-6.555, 0.0, -3.863], [-2.185, 0.0, -3.863], [-15.295, -8.74, -3.863], [-13.11, -8.74, -2.318], [-8.74, -8.74, -2.318], [-8.74, -4.37, -2.318], [-4.37, -4.37, -2.318], [-4.37, 0.0, -2.318], [-13.11, -13.11, -2.318], [-13.11, -6.555, -0.772], [-8.74, -6.555, -0.772], [-8.74, -2.185, -0.772], [-4.37, -2.185, -0.772], [-4.37, 2.185, -0.772], [-13.11, -10.925, -0.772], [-15.295, -6.555, 0.772], [-10.925, -6.555, 0.772], [-6.555, -6.555, 0.772], [-6.555, -2.185, 0.772], [-2.185, -2.185, 0.772], [-15.295, -10.925, 0.772], [-10.925, -8.74, 2.318], [-10.925, -4.37, 2.318], [-6.555, -4.37, 2.318], [-6.555, 0.0, 2.318], [-2.185, 0.0, 2.318], [-15.295, -8.74, 2.318], [-13.11, -8.74, 3.863], [-13.11, -4.37, 3.863], [-8.74, -4.37, 3.863], [-4.37, -4.37, 3.863], [-4.37, 0.0, 3.863], [-13.11, -13.11, 3.863], [-13.11, -6.555, 5.408], [-8.74, -6.555, 5.408], [-8.74, -2.185, 5.408], [-4.37, -2.185, 5.408], [-4.37, 2.185, 5.408], [-13.11, -10.925, 5.408], [-10.922, -10.895, 6.935], [-10.941, -6.637, 6.925], [-6.525, -6.586, 6.946], [-6.571, -2.241, 7.019], [-2.195, -2.212, 6.956], [-15.31, -10.835, 6.869], [-2.174, 0.096, 8.311], [-11.059, -4.451, 8.417], [-15.276, -8.702, 8.461], [-6.346, -4.464, 8.55], [-6.666, -0.009, 8.556], [-10.958, -8.774, 8.554], [-8.727, -4.863, 9.606], [-4.325, 0.167, 9.813], [-13.162, -12.77, 9.868], [-13.181, -8.609, 10.18], [-13.125, -4.632, 10.182], [-7.74, -0.012, 11.092], [-8.555, -2.757, 11.186], [-4.85, 2.48, 11.207], [-6.087, -3.965, 11.476], [-14.835, -6.641, 11.468], [-11.53, -6.603, 11.461], [-4.333, -1.78, 11.655], [-8.13, -6.686, 11.646], [-13.935, -10.85, 11.707], [-13.245, -8.183, 13.275], [-16.386, -8.425, 13.287], [-13.103, -5.042, 13.271], [-6.722, -1.513, 13.271], [-9.94, -4.799, 13.273], [-6.545, 1.453, 13.286], [-9.946, -1.772, 13.326], [-3.321, 1.718, 13.349], [-6.136, -3.829, 14.163], [-2.748, -0.608, 14.198], [-12.616, -10.498, 14.209], [-9.368, -7.099, 14.199], [-4.993, 0.07, 14.632], [-8.279, -0.164, 14.647], [-14.72, -6.745, 14.646], [-11.623, -6.469, 14.64], [-11.493, -3.432, 14.674], [-8.355, -3.146, 14.703], [-14.85, -9.779, 14.713], [-4.904, 3.065, 14.717], [-10.99, -8.792, 15.416], [-4.439, -2.231, 15.492], [-7.746, -5.48, 15.502], [-1.124, 1.016, 15.536], [-6.461, 1.504, 16.039], [-6.792, -1.594, 16.029], [-10.087, -4.891, 16.046], [-13.02, -5.017, 16.045], [-16.263, -8.304, 16.054], [-13.324, -8.187, 16.056], [-9.775, -1.714, 16.074], [-3.484, 1.619, 16.072], [-12.609, -10.425, 16.774], [-2.796, -0.622, 16.772], [-6.094, -3.839, 16.763], [-9.377, -7.146, 16.754], [-14.689, -6.691, 17.541], [-4.861, 3.131, 17.538], [-8.166, -0.129, 17.538], [-11.452, -3.407, 17.546], [-14.91, -9.8, 17.548], [-5.095, 0.032, 17.544], [-8.395, -3.225, 17.533], [-11.662, -6.507, 17.542], [-10.994, -8.785, 18.352], [-1.154, 1.034, 18.357], [-4.445, -2.235, 18.36], [-7.733, -5.5, 18.354], [-13.227, -8.096, 19.036], [-3.391, 1.732, 19.025], [-6.692, -1.551, 19.005], [-9.977, -4.826, 19.018], [-16.388, -8.375, 19.018], [-6.57, 1.448, 19.009], [-9.867, -1.83, 19.026], [-13.131, -5.101, 19.032], [-12.631, -10.422, 19.673], [-2.802, -0.595, 19.673], [-6.085, -3.872, 19.676], [-9.363, -7.148, 19.683], [-14.68, -6.653, 20.333], [-4.843, 3.187, 20.317], [-8.13, -0.112, 20.322], [-11.414, -3.394, 20.341], [-14.953, -9.809, 20.336], [-5.13, 0.004, 20.318], [-8.413, -3.279, 20.323], [-11.685, -6.545, 20.339], [-1.168, 1.057, 20.985], [-4.441, -2.238, 20.98], [-7.72, -5.518, 20.994], [-11.001, -8.785, 21.006], [-16.379, -8.337, 21.816], [-6.539, 1.481, 21.789], [-9.823, -1.82, 21.815], [-13.099, -5.084, 21.836], [-3.437, 1.723, 21.796], [-6.712, -1.594, 21.79], [-9.992, -4.865, 21.824], [-13.272, -8.109, 21.835], [-12.638, -10.404, 22.597], [-2.814, -0.584, 22.538], [-6.069, -3.888, 22.597], [-9.363, -7.163, 22.62]]}}], "notes_on_the_results": {"notes": ["in cell 2 the two interfaces together are rich in the semiconductor's anions, as the search could choose among a face's endings and add atoms; a real contact with fewer to draw on could have another barrier", "the search could add or remove atoms at the chemical potentials given, as if from a reservoir, and the interface energy includes what that gained; had the two crystals been their only source, with pure elements left over, the same cells would give 1.98 J/m², or less if those elements reacted in turn"]}, "run_times": ["structure search with the learned potential PET-MAD, 2 runs (222 to 230 atoms): 1,276 to 1,386 s each on 16 vCPUs (AMD EPYC).", "r²SCAN relaxation in our DFT code (230 atoms): 283 s on 60 vCPUs (AMD EPYC).", "r²SCAN single point in our DFT code (230 atoms): 553 s on 60 vCPUs (Intel Xeon).", "r²SCAN relaxation in our DFT code (222 atoms): 433 s on 16 vCPUs (AMD EPYC).", "r²SCAN single point in our DFT code (222 atoms): 203 s on 60 vCPUs (Intel Xeon)."]}